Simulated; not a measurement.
{"compound": "Mo(C10H9)(allyl)(CO)2", "formula": "C15H14MoO2", "g_per_mol": 322.2, "ligands_with_charges_guessed_from_their_bond_lengths": {"C10H9": "Cc1cc2cccc[c-]2c1, bound by 5 C", "allyl": "C=C[CH2-], bound by 3 C", "CO": "[C-]#[O+], bound by 1 C"}, "crystal": "The start is a measured structure (at 150 K, Honzíček et al., 2013, doi:10.1021/om400305z; COD 4089500). As it's used here, it's in P2_1/c and is made of molecules, with 4 C15H14MoO2 in a primitive cell.", "method": "Plane-wave PAW DFT in VASP 6.6.1, at 520 eV, without spin–orbit coupling. rev-vdW-DF2 relaxed the crystal, with its cell and in its starting symmetry unless a mode at Γ proved clearly unstable, and the free molecule. r²SCAN-D4, r²SCAN+rVV10 and, in all but the dearest crystals, PBE0-D4 are single points on those structures. The compound is taken to stay this crystal and to evaporate whole: melting, other crystal forms, the loss of a ligand and decomposition weren't calculated, so a value doesn't show that it can be sublimed. Each molecule is in a cube that keeps it over 9 Å from its images, with a dipole correction. The crystal's k-mesh is 2×2×2 for its energies, in a primitive cell of 9.2×10.5×13.1 Å, and repeats over at least 10.5 Å for its relaxation. PBE0's exact exchange is cut off at 7 Å in both phases. No larger or smaller molecule was tried in the vapour. Its vibrations weren't calculated, so it has no vapour pressure, and the crystal's stability is untested.", "known_errors": ["In a check against measurements, rev-vdW-DF2 met our marks for enthalpies and temperatures, but missed our mark for changes between like compounds. They're mostly halides, carbonyls, cyclopentadienyls and β-diketonates, with no amide or alkoxide. Some vibrations, single points and gases' shapes were redone after its first scores.", "On 69 measured crystals the enthalpy's mean error was 13% in rev-vdW-DF2, 13% in r²SCAN-D4, 19% in r²SCAN+rVV10 and 11% in PBE0-D4, with biases of +8%, +3%, +17% and +3%. Part of that is the measurements', as two of one compound differ by 13% on average, in the 39 that have several. In rev-vdW-DF2 the change between 92 like pairs was off by 14 kJ/mol (81% of its mean size), with the right sign in 40 of the 53 changes of 10 kJ/mol or more.", "On 29, the kelvins at which a measured pressure is reached were off by 8%, 12%, 8% and 12%, in that order of methods, and the pressures by a mean 1.0, 1.6, 1.0 and 1.7 powers of ten. For the 16 metal-organics, hypothetical packings included, log10 of the calculated pressure over the measured one averaged +1.2, +1.9, +0.1 and +2.4, and 9 M(acac)3's entropies of sublimation were 12 to 20% too high, which r²SCAN+rVV10's high enthalpies offset.", "Hypothetical packings were off by 24% in 25 enthalpies and 15% in 6 temperatures, in rev-vdW-DF2. The worst temperature, ZrBr4's, was off by -44%.", "A second DFT program, our DFT code, repeated 44 early crystals' static energies on the same structures. It differed by a mean 1.5% in r²SCAN+rVV10, but was always lower in rev-vdW-DF2: by 4 to 7% for compounds with carbon, and by up to 18% for halides.", "In small crystals, 680 eV (six tested) or finer grids (five) moved the static energies by 0.6% at most. Another 3 Å on the least vacuum and the mesh's least repeat (eleven) moved them by up to 0.3%, or 2% in SbI3. A larger cell for the vibrations moved six crystals' entropies by up to 1.6%, and their lowest optical modes by up to 7%, but in 39 whose first cell had forces of over 0.04 eV/Å it moved the entropy by up to 6%, and in 17 of those a low mode by 10 to 58%. ", "For a random 30 early molecules of over 35 atoms, a longer search of the gas's shapes, from another seed, gained at most 0.6 kJ/mol (0.3% of the static energy). "], "spin": {"net_unpaired_electrons": "0", "about": "No other spin of the crystal's own molecule was calculated."}, "sublimation": [{"change": "Mo(C10H9)(allyl)(CO)2, crystal → Mo(C10H9)(allyl)(CO)2, gas", "static_energy_kJ_per_mol": {"rev-vdW-DF2": 111.9, "r²SCAN-D4": 103.8, "r²SCAN+rVV10": 118.1, "PBE0-D4": 102.0, "range": "16.1 kJ/mol, 15% of their mean size"}, "enthalpy_at_298_K_kJ_per_mol_guessed_as_2RT_less": {"rev-vdW-DF2": 106.9, "r²SCAN-D4": 98.8, "r²SCAN+rVV10": 113.1, "PBE0-D4": 97.1, "range": "16.0 kJ/mol, 15% of their mean size"}}], "parts_of_the_first_static_energy_kJ_per_mol": {"parting_the_rigid_molecules_in_rev-vdW-DF2": 115.6, "their_relaxing_in_the_gas_in_rev-vdW-DF2": -3.7, "the_D4_term_of_r²SCAN-D4": 65.4, "the_D4_term_of_PBE0-D4": 107.3}, "in_rev-vdW-DF2": {"mean_bonds_Å": {"measured": {"Mo–C": 2.261}, "relaxed_crystal": {"Mo–C": 2.271}, "gas": {"Mo–C": 2.268}}, "crystal": {"density_g_per_cm3": 1.694, "short_contacts_between_molecules_Å": {"O···H": 2.4, "C···C": 3.36, "C···H": 2.8, "Mo···O": 4.21}, "space_group": "P2_1/c", "hall_symbol": "-P 2ybc", "cell_Å_and_degrees": [10.543, 9.19, 13.052, 90.0, 92.524, 90.0], "fractional_sites": "Mo 0.7877 0.7739 0.1055; O 0.0719 0.7906 0.1797; O 0.9242 0.8355 0.9036; C 0.9636 0.7846 0.1536; C 0.8701 0.8115 0.9791; C 0.4682 0.7734 0.2801; C 0.4072 0.7820 0.1809; C 0.5841 0.7050 0.2959; C 0.4627 0.7250 0.0958; C 0.8628 0.4152 0.0568; C 0.7116 0.9983 0.0430; C 0.8153 0.9766 0.2145; C 0.7030 0.9839 0.1508; C 0.7588 0.5625 0.2010; C 0.6621 0.5813 0.0386; C 0.6420 0.6412 0.2107; C 0.5812 0.6526 0.1090; C 0.7674 0.5190 0.0963; H 0.4207 0.8216 0.3447; H 0.3141 0.8337 0.1726; H 0.6305 0.6979 0.3724; H 0.4154 0.7333 0.0198; H 0.9559 0.4277 0.0970; H 0.8320 0.3022 0.0704; H 0.8740 0.4280 0.9738; H 0.7879 0.0630 0.0117; H 0.6242 0.9923 0.9949; H 0.8066 0.9526 0.2960; H 0.8980 0.0410 0.1954; H 0.6109 0.9601 0.1828; H 0.8253 0.5320 0.2635; H 0.6415 0.5650 0.9568"}, "gas": {"Mo(C10H9)(allyl)(CO)2": {"search": "The learned potential OrbMol-v2 relaxed 40 shaken starts, with any groups turned, and no other isomer tried. DFT relaxed the shape that it has in the crystal's start, and the potential's lowest. They ended within 0.3 kJ/mol. One ring was then turned halfway to its next atom and it was relaxed again, which gained under 0.3 kJ/mol, if anything.", "ligand_atoms_at_bonding_distance": "Mo has 10 C", "dipole_D": 4.52, "structure_Å": "Mo 0.033 0.223 -0.478; O -1.623 0.041 -3.106; O 0.458 3.122 -1.526; C -0.979 0.099 -2.125; C 0.320 2.021 -1.139; C 1.025 -2.760 2.213; C 1.758 -1.676 2.770; C -0.146 -2.553 1.513; C 1.328 -0.371 2.632; C -2.883 1.683 0.517; C 2.335 0.470 -0.858; C 1.072 -1.400 -1.817; C 1.924 -0.886 -0.806; C -1.776 -0.676 0.699; C -0.584 1.089 1.604; C -0.631 -1.228 1.369; C 0.118 -0.121 1.937; C -1.782 0.742 0.900; H 1.403 -3.776 2.345; H 2.680 -1.886 3.315; H -0.702 -3.390 1.084; H 1.898 0.457 3.058; H -3.413 1.333 -0.380; H -3.618 1.760 1.336; H -2.495 2.692 0.317; H 2.528 0.941 -1.824; H 2.902 0.879 -0.018; H 0.678 -2.413 -1.707; H 1.181 -1.052 -2.846; H 2.115 -1.478 0.096; H -2.562 -1.244 0.204; H -0.307 2.095 1.917"}}}, "run_times": ["r²SCAN single point on a molecule, to choose its spin, in VASP (32 atoms): 78 s on 16 vCPUs (AMD EPYC).", "rev-vdW-DF2 relaxation of a crystal and its cell in VASP (128 atoms): 1,637 s on 16 vCPUs (AMD EPYC).", "single points on a crystal, up to r²SCAN+rVV10, in VASP (128 atoms): 506 s on 16 vCPUs (AMD EPYC).", "single points on a crystal, up to PBE0, in VASP (128 atoms): 3,918 s on 32 vCPUs (AMD EPYC).", "rev-vdW-DF2 single point on a molecule in its crystal's shape, in VASP (32 atoms): 104 s on 16 vCPUs (AMD EPYC).", "a search of a molecule's shapes, with the learned potential OrbMol-v2 (32 atoms): 167 s on 8 vCPUs (AMD EPYC).", "rev-vdW-DF2 relaxation of a molecule in VASP, 3 runs (32 atoms): 1,417 to 2,264 s each on 16 vCPUs (AMD EPYC, Intel Xeon).", "single points on a molecule, up to r²SCAN+rVV10, in VASP (32 atoms): 394 s on 16 vCPUs (AMD EPYC).", "single points on a molecule, up to PBE0, in VASP (32 atoms): 399 s on 16 vCPUs (AMD EPYC)."]}